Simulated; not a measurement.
{"formula": "Cr2Pd8Cu", "space_group": "C2/m", "property": "magnetic ground state among collinear orders", "method": {"name": "r²SCAN", "program": "dft", "known_error": "On metals of V to Ni other than oxides and halides in our tests, it told rightly whether a magnet has a net moment or is an antiferromagnet in 82 of 96, made strong magnets' net moments 14% too large on average, and gave moments to 13 of 22 that have no magnetic order. Its competing phases and elements may have used any of our builds. Put on one zero, their energies agreed within 0.13 meV per atom in nine of ten, but about one magnetic run in fifty ended in another state."}, "notes": ["The moments are spins alone, and a site's is that within a sphere whose radius is about 0.4 of its atom's shortest bond.", "r²SCAN puts the magnetic metals Cr, Fe and Co too low in energy beside many of their compounds, so one that has been made can seem unstable, most of all where that element is among its competing phases.", "Plain r²SCAN's moments in the antiferromagnetic metals that we tested were about right where the measured ones are large, but 1 to 2 μB too high where those are about 2 μB or less. Plain r²SCAN also gives moments, small or large, to many metals that have no magnetic order."], "caution": "Some of these results are doubtful; see the notes after them.", "values": {"magnetic_order": "antiferromagnetic", "kind_of_order_is_decided_in_this_method": true, "net_moment_μB_per_formula_unit": 0.0, "site_moments_μB": {"Cr": [3.19, -3.19]}, "list_of_orders": [{"order": "the ground state's order (spins opposed in all of the Cr–Cr pairs at 2.93 Å, all at 4.61 Å and none at 5.86 Å)", "energy_meV_per_magnetic_atom": -113}, {"order": "spins opposed in all of the Cr–Cr pairs at 2.93 Å, all at 4.61 Å and all at 5.86 Å", "energy_meV_per_magnetic_atom": -101}, {"order": "spins opposed in all of the Cr–Cr pairs at 2.93 Å, none at 4.61 Å and none at 5.86 Å", "energy_meV_per_magnetic_atom": -85}, {"order": "spins opposed in all of the Cr–Cr pairs at 2.93 Å, none at 4.61 Å and all at 5.86 Å", "energy_meV_per_magnetic_atom": -67}, {"order": "parallel spins", "energy_meV_per_magnetic_atom": 0}]}, "structure": {"cell": {"a": 13.761, "b": 3.94, "c": 6.135, "beta": 106.53}, "sites": [["Cr", "4i", 0.274, 0, 0.3596], ["Pd", "4i", 0.095, 0, 0.4549], ["Pd", "4i", 0.18, 0, 0.9164], ["Pd", "4i", 0.3598, 0, 0.8091], ["Pd", "4i", 0.4551, 0, 0.2694], ["Cu", "2a", 0, 0, 0]], "relaxed_in": "r²SCAN", "starting_structure": "a calculated one from the Alexandria database"}, "ground_state": {"method": "r²SCAN", "program": "dft", "energy_above_hull_meV_per_atom": 24}, "notes_on_the_results": {"notes": ["By their coarse meshes of k-points, the list's energies can be several meV off.", "Spins are opposed in all of the Cr–Cr pairs at 2.82 Å and in none at 3.94 Å. The spins form alternating (010) layers, 2.0 Å apart.", "This is the lowest state found from 12 collinear starts. The list's distances and energies, per Cr, are from rougher runs with fewer k-points, on the structure relaxed from parallel spins. With the two compared states relaxed and with the full k-points, this state lies 129 meV per Cr below parallel spins. The list leaves out further states, from −67 up."]}}